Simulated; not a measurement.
{"material": "amorphous SiO₂/largely crystalline HfO₂ with an oxide layer of 75% Mo and 25% Ti", "family": "dipole layers between amorphous silica and largely crystalline hafnia", "design": {"dopant": "Mo", "codopant": "Ti", "share": 25}, "added_cations_1e14_per_cm2": {"Mo": 5.44, "Ti": 1.81}, "method": "Learned potentials made this structure. NEP89 quenched the two films, and PET-MAD relaxed them, and then, with every mass set to 25 u, melted the middle of the stack at 5000 K, held it at 3200 K for 4.5 ps, cooled it to 1400 K in 9 ps and then to 100 K, and relaxed it. r²SCAN at 500 eV (PAW, Γ point, dipole correction) then relaxed it for up to 12 steps, towards 0.12 eV/Å. Atoms tagged 0 stayed where the potentials put them, and those tagged 2 moved as one body. The undoped stacks' and crystalline oxides' values were calculated beforehand in the DFT code, with the same PAW files. A threshold shift is the vacuum step of a blank, which is the same stack with a layer of HfO₂, less this stack's.", "check_against_measurements": "This method missed its check: for six elements, differences between mean shifts were 0.32 V off, where 0.25 was allowed and predicting no change gives 0.44. That supports a large change's direction, and not its size. The other quantities are unchecked. No measured shift was compared for Mo. Measured with Ti alone, in other stacks: about +0.25 V for 1 nm of its oxide (Maeng et al., Applied Physics Letters 96, 082905, 2010).", "limits": "There is no silicon channel, gate metal or fixed charge, and the layer was put at the interface by hand. The potentials have no explicit long-range electrostatics. PET-MAD's energies favour large dipoles more than r²SCAN's do, so it probably exaggerates differences between layers. The slab's free faces can set its gap. The melt's height is fixed by an assumed volume for each oxide, which the added thickness mostly repeats.", "note": "This is one small glass. Its step scatters from glass to glass by 0.6 to 1.2 V, depending on the layer, so only the mean of many is a prediction. A state's shares are as the DFT code divides it among the atoms, and another division would give other shares.", "zero_of_the_shifts": "The blank only adds HfO₂ to HfO₂, which should shift nothing, yet its vacuum step lies 0.26 ± 0.05 V from that of the stack with no layer, for an unknown cause. So the zero of these shifts is unsure by about that much, and those from the blank were mostly more negative than the measured ones.", "threshold_shift_of_all_cells_V": {"mean": -0.298, "standard_error": 0.073, "cells": 119, "mean_from_the_stack_with_no_layer": -0.015}, "r2SCAN": {"vacuum_step_hafnia_less_silica_eV": -2.029, "slab_gap_eV": 2.938, "highest_filled_state_shares": {"O": 0.97, "Si": 0.01, "Hf": 0.0, "Ti": 0.0, "Mo": 0.02}, "lowest_empty_state_shares": {"O": 0.35, "Si": 0.0, "Hf": 0.03, "Ti": 0.12, "Mo": 0.5}, "threshold_shift_V": 0.504, "largest_force_left_eV_per_angstrom": 0.098, "dopants": {"Mo": {"effective_coordination_number": 3.91, "oxygen_bond_angstrom": 1.774, "share_of_its_oxygens_on_Si": 0.12, "share_of_its_oxygens_on_Hf": 0.42}, "Ti": {"effective_coordination_number": 3.9, "oxygen_bond_angstrom": 1.816, "share_of_its_oxygens_on_Si": 0.43, "share_of_its_oxygens_on_Hf": 0.0}}, "Si_O_Si_bridges": 45, "oxygens_on_one_Si": 6, "O_O_bonds": 0}, "structure_from_the_learned_potentials": {"cell_angstrom": [10.5, 10.5, 30.0], "elements": "O Si Si O O O Si O O O O Si O Si Si O Si Si O O O Si Si O O O O O O O O O Si O O O Si Si O O O Si O O O O Si O Si O Si O O O O Si O O Si Si O O Si Si O O Si O Si O O O Hf O O Hf O O Hf O O O Hf Hf Hf O O Hf O O Hf O O Hf O O O Hf O O O O O O Hf Hf O O O O O O O O O O O Hf Hf O O O O O O Hf Hf O O Hf O O Hf Hf Hf O O O O Hf O Hf Hf Hf Ti O O Mo Mo O O Mo O O O O O Mo O O O Mo O O O Ti O Mo O O O O O O", "tags": "110111100111101011111011101101111001010000000011000001100111110010010000122122112221122122111222111111122111211212221221112122122211222221111221111111111111111111111111111111", "positions_angstrom": [[1.559, 2.553, 9.41], [1.408, 7.788, 9.052], [0.545, 3.571, 8.657], [0.537, 2.689, 11.881], [10.339, 4.441, 9.854], [8.321, 2.912, 11.774], [4.682, 2.324, 11.341], [4.433, 6.752, 5.07], [5.133, 9.379, 5.566], [8.571, 9.681, 10.556], [4.839, 5.45, 9.292], [9.992, 6.003, 10.103], [9.509, 0.651, 12.518], [8.955, 9.348, 6.706], [4.844, 8.862, 11.35], [5.259, 4.156, 5.126], [0.076, 7.662, 12.73], [8.579, 9.854, 12.198], [1.318, 8.727, 12.631], [4.916, 1.756, 9.829], [7.427, 5.324, 12.144], [8.358, 6.497, 7.96], [1.89, 9.459, 11.307], [5.671, 3.525, 11.725], [3.158, 2.822, 11.493], [4.256, 7.725, 7.507], [8.512, 6.424, 9.61], [10.475, 6.538, 11.542], [6.817, 6.023, 7.884], [5.075, 1.142, 12.337], [9.199, 8.486, 12.777], [7.204, 10.149, 12.983], [5.81, 0.528, 9.26], [9.848, 2.943, 7.682], [9.446, 10.3, 7.92], [3.324, 8.894, 10.851], [4.066, 5.213, 5.504], [1.784, 2.157, 10.98], [5.896, 3.523, 7.536], [5.955, 1.586, 5.611], [10.474, 4.151, 5.393], [6.244, 3.152, 5.99], [1.408, 8.662, 7.743], [2.59, 8.597, 5.503], [10.284, 9.016, 5.781], [8.441, 7.936, 7.28], [7.173, 3.946, 11.321], [9.718, 1.445, 10.046], [6.064, 0.06, 6.224], [7.864, 3.404, 5.804], [1.165, 8.214, 6.21], [2.559, 4.74, 5.056], [1.379, 4.453, 7.559], [7.36, 0.961, 9.154], [1.901, 0.557, 11.256], [1.242, 4.994, 6.008], [0.971, 6.608, 6.039], [2.671, 6.796, 9.26], [9.614, 1.972, 11.596], [8.813, 0.288, 9.363], [5.653, 9.759, 10.269], [7.128, 4.104, 9.715], [9.262, 3.897, 6.468], [3.867, 6.323, 8.297], [0.94, 8.853, 10.158], [5.434, 0.229, 7.724], [4.122, 8.143, 5.909], [0.234, 6.737, 8.872], [6.134, 4.733, 8.597], [9.126, 5.378, 7.11], [7.634, 10.082, 6.067], [3.843, 5.244, 7.103], [3.971, 2.49, 19.877], [5.56, 7.691, 23.127], [5.559, 10.414, 22.934], [0.122, 2.187, 19.463], [9.06, 7.69, 23.126], [7.312, 5.204, 24.888], [0.265, 7.586, 19.389], [0.625, 3.857, 20.609], [9.062, 10.414, 22.934], [0.309, 2.764, 24.938], [9.06, 3.912, 24.515], [9.343, 4.96, 20.879], [7.283, 2.126, 19.362], [3.809, 5.205, 24.889], [9.058, 2.44, 23.126], [3.712, 5.967, 17.997], [3.809, 8.013, 24.941], [7.31, 2.763, 24.944], [8.991, 10.085, 20.751], [3.736, 3.793, 21.356], [9.158, 6.216, 19.396], [9.061, 9.161, 24.517], [0.311, 8.013, 24.94], [0.311, 10.455, 24.891], [0.157, 1.049, 21.235], [2.205, 5.158, 20.773], [6.165, 9.073, 18.508], [2.135, 1.516, 19.596], [7.292, 6.052, 21.14], [7.12, 8.868, 20.897], [3.234, 4.267, 18.999], [0.309, 5.205, 24.889], [2.061, 3.911, 24.515], [7.392, 7.363, 19.389], [3.779, 6.372, 21.359], [9.691, 9.681, 16.318], [7.31, 10.454, 24.891], [5.838, 9.661, 15.673], [1.645, 8.371, 15.891], [9.062, 5.164, 22.931], [5.386, 6.406, 19.225], [2.061, 10.413, 22.934], [5.561, 5.165, 22.933], [5.561, 2.44, 23.128], [7.301, 0.984, 21.214], [5.561, 3.911, 24.516], [7.31, 6.576, 23.415], [7.334, 3.205, 17.589], [3.731, 9.264, 20.37], [1.199, 9.22, 18.341], [2.061, 2.439, 23.126], [8.973, 8.67, 19.233], [3.81, 2.764, 24.942], [3.81, 1.324, 23.417], [5.366, 5.196, 20.875], [7.311, 8.012, 24.943], [2.059, 5.164, 22.932], [2.06, 9.16, 24.516], [0.422, 6.356, 21.253], [8.717, 3.256, 20.165], [0.309, 6.575, 23.414], [5.561, 9.161, 24.517], [0.309, 1.325, 23.416], [2.06, 7.691, 23.124], [3.81, 10.455, 24.892], [3.893, 1.07, 21.373], [0.656, 1.224, 17.537], [2.103, 10.312, 20.79], [5.871, 3.517, 19.92], [7.309, 1.325, 23.417], [3.81, 6.576, 23.414], [5.496, 10.125, 20.78], [5.567, 0.066, 13.68], [4.735, 5.63, 13.566], [7.389, 6.3, 17.496], [6.081, 6.406, 12.908], [0.75, 10.078, 16.783], [5.469, 1.073, 19.297], [8.972, 0.901, 19.179], [5.013, 9.362, 17.168], [10.427, 3.613, 17.961], [9.84, 2.254, 15.405], [0.448, 9.061, 20.825], [4.155, 7.845, 17.058], [3.812, 0.232, 17.285], [0.391, 3.27, 16.242], [0.123, 4.842, 15.512], [5.02, 4.839, 16.846], [2.435, 5.855, 16.357], [0.974, 6.745, 15.859], [2.222, 2.928, 16.001], [2.072, 6.542, 19.174], [4.679, 9.198, 12.955], [3.127, 1.328, 15.831], [10.468, 6.948, 17.267], [6.814, 4.764, 16.773], [1.781, 0.27, 15.314], [5.543, 7.404, 11.4], [0.293, 6.877, 14.115], [7.281, 4.702, 15.151], [6.721, 7.384, 14.119], [4.538, 1.26, 14.823]]}, "structure_after_r2SCAN": {"cell_angstrom": [10.5, 10.5, 30.0], "elements": "O Si Si O O O Si O O O O Si O Si Si O Si Si O O O Si Si O O O O O O O O O Si O O O Si Si O O O Si O O O O Si O Si O Si O O O O Si O O Si Si O O Si Si O O Si O Si O O O Hf O O Hf O O Hf O O O Hf Hf Hf O O Hf O O Hf O O Hf O O O Hf O O O O O O Hf Hf O O O O O O O O O O O Hf Hf O O O O O O Hf Hf O O Hf O O Hf Hf Hf O O O O Hf O Hf Hf Hf Ti O O Mo Mo O O Mo O O O O O Mo O O O Mo O O O Ti O Mo O O O O O O", "tags": "110111100111101011111011101101111001010000000011000001100111110010010000122122112221122122111222111111122111211212221221112122122211222221111221111111111111111111111111111111", "positions_angstrom": [[1.582, 2.557, 9.397], [1.424, 7.794, 9.053], [0.545, 3.571, 8.657], [0.599, 2.679, 11.867], [10.348, 4.443, 9.856], [8.363, 2.871, 11.752], [4.73, 2.35, 11.343], [4.433, 6.752, 5.07], [5.133, 9.379, 5.566], [8.619, 9.688, 10.547], [4.842, 5.452, 9.295], [10.009, 6.008, 10.096], [9.613, 0.638, 12.499], [8.955, 9.348, 6.706], [4.934, 8.877, 11.378], [5.259, 4.156, 5.126], [0.145, 7.642, 12.729], [8.675, 9.852, 12.182], [1.386, 8.711, 12.638], [4.97, 1.787, 9.834], [7.551, 5.302, 12.119], [8.358, 6.497, 7.96], [1.971, 9.453, 11.32], [5.737, 3.535, 11.738], [3.207, 2.859, 11.462], [4.256, 7.725, 7.507], [8.529, 6.432, 9.608], [10.525, 6.538, 11.528], [6.817, 6.023, 7.884], [5.083, 1.17, 12.362], [9.276, 8.484, 12.77], [7.295, 10.177, 12.951], [5.839, 0.548, 9.251], [9.848, 2.943, 7.682], [9.446, 10.3, 7.92], [3.405, 8.854, 10.912], [4.066, 5.213, 5.504], [1.845, 2.157, 10.96], [5.896, 3.523, 7.536], [5.955, 1.586, 5.611], [10.474, 4.151, 5.393], [6.244, 3.152, 5.99], [1.408, 8.662, 7.743], [2.59, 8.597, 5.503], [10.284, 9.016, 5.781], [8.441, 7.936, 7.28], [7.237, 3.933, 11.302], [9.762, 1.444, 10.027], [6.064, 0.06, 6.224], [7.864, 3.404, 5.804], [1.165, 8.214, 6.21], [2.559, 4.74, 5.056], [1.379, 4.453, 7.559], [7.39, 0.973, 9.143], [2.005, 0.558, 11.251], [1.242, 4.994, 6.008], [0.971, 6.608, 6.039], [2.682, 6.799, 9.266], [9.679, 1.963, 11.579], [8.839, 0.297, 9.355], [5.686, 9.798, 10.28], [7.148, 4.104, 9.702], [9.262, 3.897, 6.468], [3.867, 6.323, 8.297], [1.014, 8.87, 10.167], [5.434, 0.229, 7.724], [4.122, 8.143, 5.909], [0.248, 6.749, 8.872], [6.134, 4.733, 8.597], [9.126, 5.378, 7.11], [7.634, 10.082, 6.067], [3.843, 5.244, 7.103], [4.139, 2.339, 19.869], [5.719, 7.516, 23.104], [5.718, 10.239, 22.91], [0.28, 2.034, 19.424], [9.218, 7.515, 23.102], [7.47, 5.029, 24.865], [0.422, 7.427, 19.329], [0.781, 3.712, 20.55], [9.221, 10.238, 22.911], [0.468, 2.588, 24.915], [9.218, 3.736, 24.492], [9.501, 4.805, 20.845], [7.443, 1.967, 19.333], [3.968, 5.03, 24.865], [9.217, 2.264, 23.102], [3.86, 5.822, 17.939], [3.968, 7.838, 24.917], [7.468, 2.588, 24.92], [9.155, 9.928, 20.72], [3.886, 3.631, 21.344], [9.317, 6.052, 19.357], [9.22, 8.985, 24.494], [0.469, 7.837, 24.917], [0.469, 10.28, 24.868], [0.315, 0.892, 21.208], [2.36, 5.007, 20.738], [6.344, 8.9, 18.453], [2.3, 1.364, 19.584], [7.452, 5.888, 21.113], [7.27, 8.705, 20.865], [3.432, 4.133, 18.995], [0.468, 5.03, 24.865], [2.219, 3.735, 24.492], [7.546, 7.193, 19.352], [3.932, 6.21, 21.334], [9.891, 9.576, 16.187], [7.468, 10.278, 24.867], [5.98, 9.534, 15.65], [1.821, 8.229, 15.83], [9.22, 4.989, 22.908], [5.541, 6.248, 19.198], [2.219, 10.238, 22.91], [5.719, 4.99, 22.909], [5.719, 2.264, 23.105], [7.462, 0.818, 21.195], [5.719, 3.736, 24.492], [7.468, 6.4, 23.392], [7.475, 3.029, 17.557], [3.893, 9.111, 20.346], [1.325, 9.04, 18.244], [2.219, 2.264, 23.102], [9.128, 8.507, 19.22], [3.969, 2.588, 24.918], [3.968, 1.149, 23.393], [5.52, 5.04, 20.842], [7.469, 7.837, 24.919], [2.218, 4.989, 22.909], [2.219, 8.985, 24.493], [0.577, 6.2, 21.225], [8.875, 3.091, 20.15], [0.468, 6.4, 23.391], [5.72, 8.986, 24.494], [0.467, 1.149, 23.392], [2.218, 7.516, 23.101], [3.968, 10.279, 24.868], [4.064, 0.913, 21.353], [0.823, 1.077, 17.516], [2.274, 10.167, 20.775], [6.038, 3.344, 19.929], [7.468, 1.15, 23.394], [3.968, 6.4, 23.391], [5.661, 9.966, 20.762], [5.68, 0.096, 13.665], [4.948, 5.665, 13.617], [7.54, 6.11, 17.47], [6.272, 6.436, 12.916], [0.937, 9.951, 16.708], [5.641, 0.909, 19.277], [9.132, 0.739, 19.154], [5.17, 9.218, 17.138], [10.54, 3.462, 17.92], [10.054, 2.1, 15.36], [0.633, 8.916, 20.756], [4.309, 7.698, 17.016], [3.971, 0.09, 17.301], [0.567, 3.141, 16.216], [0.324, 4.689, 15.43], [5.172, 4.67, 16.82], [2.586, 5.719, 16.311], [1.123, 6.617, 15.803], [2.412, 2.822, 16.078], [2.224, 6.378, 19.132], [4.784, 9.214, 12.99], [3.33, 1.238, 15.875], [10.625, 6.8, 17.218], [6.963, 4.585, 16.733], [2.034, 0.151, 15.293], [5.702, 7.455, 11.427], [0.352, 6.82, 14.099], [7.422, 4.531, 15.111], [6.984, 7.358, 14.13], [4.776, 1.269, 14.917]]}, "run_times": ["melt and quench of 2 cells with the learned potential PET-MAD, 64 runs (174 atoms): 2,381 to 6,620 s each on 4 vCPUs (AMD EPYC, Intel Xeon).", "r²SCAN relaxation, 127 runs (174 atoms): 99 to 1,526 s each on 16 vCPUs (AMD EPYC, Intel Xeon).", "HSE06 single point, 4 runs (174 atoms): 614 to 946 s each on 16 vCPUs (AMD EPYC, Intel Xeon)."]}